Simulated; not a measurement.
{"formula": "Ca2Ag5Al5", "space_group": "Amm2", "property": "optical response and colour of a metal", "method": {"name": "r²SCAN", "program": "dft", "known_error": "In our tests on 21 metals, its reflectance near 633 nm missed the measured one by 4 percentage points in the median, but by 19 to 28 in copper, TiN and AuAl₂, and in an earlier test by 38 in VN."}, "notes": ["The spectrum is that of independent particles, without local fields or spin–orbit coupling. The free electrons' damping isn't calculated, but taken as 0.1 eV. The transitions between bands are smeared by 0.1 eV, and their lifetimes, which would smooth peaks and dips, are left out.", "A reflectance is a flat surface's at normal incidence, and the colour is that of its mirror reflection in daylight. They and ε are means over polarisations. The film is free-standing and has that mean ε, and the sunlight is AM1.5G. The sphere is far smaller than the wavelength, and a value for a range is a mean over photon energy.", "r²SCAN puts the filled d bands of Ag too high, so any transitions from them begin too low, in a true metal by some tenths of an eV.", "The lowest plasmon is taken as the first energy at which ε₁ rises through zero with an ε₂ under 2, or under 5 if that zero is sharp. The strongest peak of energy loss can lie far higher. Over 8 eV ε₁ often grazes zero, so the plasmon can be many eV wide, and another zero could have counted. Its energy hasn't been tested against measurement."], "structure": {"cell": {"a": 5.354, "b": 10.256, "c": 8.842}, "sites": [["Ca", "2a", 0, 0, 0], ["Ca", "2b", 0.5, 0, 0.3772], ["Ag", "2a", 0, 0, 0.6324], ["Ag", "4d", 0, 0.1908, 0.4041], ["Ag", "4e", 0.5, 0.1818, 0.9467], ["Al", "2b", 0.5, 0, 0.746], ["Al", "8f", 0.2504, 0.2234, 0.6737]], "relaxed_in": "r²SCAN", "starting_structure": "a guess, made by putting other elements into another crystal's structure, and relaxing or resizing it with learned potentials"}, "values": {"unscreened_plasma_energy_of_free_electrons_eV": 3.36, "least_unscreened_plasma_energy_over_polarisations_eV": 3.23, "polarisation_of_plasmon_and_onset": "none, as they are those of the mean ε", "lowest_plasmon_eV": 11.26, "interband_onset_eV": null, "reflectance_percent": {"450 nm": 61, "550 nm": 60, "633 nm": 59, "650 nm": 59}, "permittivity_at_633_nm": {"ε1": -2.9, "ε2": 26}, "interband_ε2": {"0.5 eV": 85, "0.75 eV": 44, "1 eV": 34, "1.25 eV": 28, "1.5 eV": 28, "2 eV": 25, "3 eV": 13, "5 eV": 4.3}, "plasmonic_quality_−ε1/ε2_at_633_nm": 0.11, "colour_CIELAB": {"L*": 82, "a*": 0, "b*": -1, "C*": 1}, "sunlight_absorbed_by_an_opaque_piece_percent": 39, "daylight_through_a_10_nm_film_percent": 19, "width_of_hyperbolic_range_eV": 0.0, "absorption_of_a_small_sphere_in_water_um2_per_um3": {"400 to 700 nm": 14, "700 to 1350 nm": 5.0}, "mean_interband_ε2_from_800_to_2500_nm": 39}, "ground_state": {"method": "r²SCAN", "program": "dft", "energy_above_hull_meV_per_atom": 37, "magnetic_order": "none"}, "notes_on_the_results": {"notes": ["The free electrons' plasma energy is 3.36 eV (3.4 along a, 3.2 along b and 3.4 along c). The mean ε₁ first rises through zero at 0.35 eV, but with an ε₂ of 97 that is too damped to count as a plasmon. The lowest zero that is sharp, or has little loss, is the plasmon at 11.26 eV.", "Up to 8 eV, the mean ε₂ of the transitions between bands has a local peak of 87 at 0.5 eV. It is already over 1 at 0.3 eV, the lowest energy that is looked at, so no onset is given. A clear window, in which it stays under 1 just above the plasmon, is looked for only where the plasmon lies under 5 eV.", "At 633 nm, by axis, ε is −6.8 + 29i along a, 0.90 + 23i along b and −2.7 + 24i along c. Depending on the polarisation, it reflects 64% along a, 56% along b and 59% along c, a contrast of 8 points.", "The absorption of a small sphere of it in water has no strong, clear peak between 0.5 and 5 eV, but rises to 122 μm² per μm³ by 5 eV. The sphere's plasmon needs ε₁ near −3.5 and a small ε₂.", "From 0.93 eV to 1.54 eV, ε₁ is negative for one polarisation and positive for another, and that is the widest of several such stretches. But to count as hyperbolic it has to be larger in size than ε₂ in both, and no such range is 0.05 eV wide. Within that stretch it comes nearest at 1.16 eV, where ε is 7.0 + 31i along a, −3.3 + 26i along b and −6.4 + 29i along c.", "The remaining notes are on the crystal's structure and ground state.", "Another structure of this formula, one built by analogy with a form of Sr₂Ag₅Al₅, in space group Pmmm, lies 35 meV per atom below the crystal."]}, "run_times": {"this_property": ["r²SCAN single point with independent-particle optics (12 atoms, 250 k-points, 147 bands, k·p interpolation between the k-points): 2.3 min on 4 vCPUs (AMD EPYC)."]}}